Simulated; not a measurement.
{"step": "CH2C(O)CC(CH)O* + O* → CH2C(O)CC(C)O* + OH*", "face": "Mo(110)", "about": "Part of a network of reactions for the thermal atomic layer deposition of Mo on itself. The slab was cut from the crystal at rev-vdW-DF2's lattice (a = 3.149 Å), and is 6.7 Å thick, with its lowest 50% of atoms held. In rev-vdW-DF2's tests of this slab with Cl, CO and an adatom, a finer k-mesh than the energies' moved an energy of adsorption by up to 0.03 eV (1.5%), a wider cell (where the site was the same) by 0.02 eV (0.8%), and more held layers by 0.02 eV (0.9%), where the percentages are of those energies' mean size. ", "method": "Plane-wave PAW DFT in our DFT code. rev-vdW-DF2 made the structures and vibrations, from starts that learned potentials proposed, and r²SCAN+rVV10, optB88-vdW and RPBE are single points on those structures. optB88-vdW is close kin to rev-vdW-DF2, so their agreement shows little, and RPBE has no dispersion, so it binds large fragments too weakly. A star marks what is adsorbed. Each fragment is alone in its cell on a clean face, where a film that grows is crowded and rough. Energies are electronic, with no zero-point energy unless they say so. The slab is Mo64, with its lowest 32 atoms held, in a cell of 1.12 nm² by 22.5 Å, with a dipole correction. Its k-mesh is 2×2 shifted for structures and 3×3 for energies, which are extrapolated from a Gaussian smearing of 0.2 eV. Each energy had a search for lower electronic states. rev-vdW-DF2's also tested for a magnet, and the other methods have spin only where it found one. Wavenumbers are with the slab held still, so by the reduced mass the stretch of a bond to one of its atoms is too low, by up to about half where that atom is much the lighter. Reactants and products are each at their lowest found, and apart, from runs that aren't among those timed here. Atoms count as bonded within 1.22 times the sum of their covalent radii plus 0.1 Å, and hollows of different stacking aren't told apart.", "search": "The learned potential PET-MAD began 18 scans and 40 guesses with the bonds half made, and refined the lowest, which it also tried at 24 other places. Another learned potential climbed from 32 copies of the lowest tops. DFT tried 4 of the lowest paths, and a lower one may exist. Moves between sites and conformers are taken to be faster than the step. One calculator jumped between all these structures, which is the likely cause of any warning on its trajectory's energy.", "known_errors": ["Against 15 barriers of small molecules on Ru, Rh, Ir and NiAl, derived from measurements (three are those of functionals that match molecular beams, one of them RPBE), the mean absolute error was 0.41 eV (46% of the mean size) in rev-vdW-DF2, 0.50 (55%) in r²SCAN+rVV10, 0.35 (39%) in optB88-vdW and 0.16 (18%) in RPBE. On average rev-vdW-DF2 put the 7 from the gas 0.56 eV (77%) too low, the 5 splittings on the surface 0.29 eV (31%) too low and the 3 recombinations 0.28 eV (22%) too high. In rev-vdW-DF2, 29 differences between them of over 0.2 eV (0.87 on average) were 58% off, and 86% had the right sign. So rev-vdW-DF2 missed our pass mark (0.2 eV and 25%, with differences under 50% off and 85% right in sign). RPBE met it. Trends between faces are barely tested. No measured case had a halogen, a precursor or a large ligand, or was on Mo or a silicide.", "A random 162 steps were searched again on PET-MAD alone, about three times as hard and from another seed. In rev-vdW-DF2 its top was over 0.1 eV lower (about 14% of a typical barrier) in 24, and that much higher in 11. Only 10 of the lower ones were converged saddles that lead to the products, and those were at most 0.5 eV lower.", "As a test of the program alone, VASP made r²SCAN+rVV10 single points on the same structures for 1099 steps of smaller fragments without spin. Its barriers differed from our DFT code's by a mean 0.004 eV (0.6% of their mean size), and by at most 0.03."], "outcome": "The top is a saddle that was converged on DFT's forces, with a negative curvature along its mode. DFT relaxations from its two sides gave the structures before and after it. Those could stop at 0.05 eV/Å, so either may be a shelf and no true minimum.", "top_above_the_reactants_eV": {"rev-vdW-DF2": 1.33, "r²SCAN+rVV10": 1.4, "optB88-vdW": 1.38, "RPBE": 1.37, "range": "0.07 eV, 5% of their mean size (0.07 eV without RPBE)"}, "reaction_energy_eV": {"rev-vdW-DF2": 0.75, "r²SCAN+rVV10": 0.74, "optB88-vdW": 0.76, "RPBE": 0.77, "range": "0.03 eV, 4% of their mean size (0.02 eV without RPBE)", "signs": "agree"}, "rates": {"about": "By transition-state theory, at kT/h over the highest in free energy of the top and the two sides, with no tunnelling, diffusion or count of equivalent paths. Where two fragments meet, a constant is per site, and is to be multiplied by both coverages. The adsorbate's atoms vibrate harmonically on a rigid slab, with imaginary modes and those under 50 cm⁻¹ raised to that, which understates the entropy of what is loosely bound.", "°C": [200, 300, 400], "forward": {"rev-vdW-DF2_zero_point_change_to_the_top_eV": -0.06, "rev-vdW-DF2_prefactor_over_the_top_at_300_°C_per_s": "2.9e+12", "log10_rate_constant_per_s": {"rev-vdW-DF2": [-1.1, 1.3, 2.9], "r²SCAN+rVV10": [-1.8, 0.7, 2.4], "optB88-vdW": [-1.6, 0.9, 2.6], "RPBE": [-1.5, 1.0, 2.7], "range": [0.7, 0.6, 0.5], "range_without_RPBE": [0.7, 0.6, 0.5]}}, "backward": {"rev-vdW-DF2_zero_point_change_to_the_top_eV": -0.1, "rev-vdW-DF2_prefactor_over_the_top_at_300_°C_per_s": "2.2e+12", "log10_rate_constant_per_s": {"rev-vdW-DF2": [7.2, 8.1, 8.7], "r²SCAN+rVV10": [6.4, 7.4, 8.1], "optB88-vdW": [6.8, 7.7, 8.4], "RPBE": [7.0, 7.9, 8.6], "range": [0.8, 0.7, 0.6], "range_without_RPBE": [0.8, 0.7, 0.6]}}}, "in_rev-vdW-DF2": {"apart": {"CH2C(O)CC(CH)O*": "C to 3 Mo; C to 2 Mo (×3); O to 2 Mo; C to 1 Mo; O to 3 Mo", "O*": "O to 3 Mo", "CH2C(O)CC(C)O*": "C to 3 Mo; C to 2 Mo (×3); O to 2 Mo; C to 1 Mo; O to 3 Mo", "OH*": "O to 3 Mo"}, "along_the_path": {"before": {"eV_against_the_top_on_the_structures_mesh": -1.11, "parting_C1–H2_Å": 1.1, "forming_H2–O11_Å": 2.41, "bonded": "C to 3 Mo (×3); O to 2 Mo (×2); C to 2 Mo; C to 1 Mo; O to 3 Mo"}, "top": {"eV_against_the_top_on_the_structures_mesh": 0.0, "parting_C1–H2_Å": 1.49, "forming_H2–O11_Å": 1.2, "bonded": "C to 3 Mo (×3); H to 1 Mo; O to 2 Mo (×2); C to 1 Mo (×2); O to 3 Mo"}, "after": {"eV_against_the_top_on_the_structures_mesh": -0.35, "parting_C1–H2_Å": 2.66, "forming_H2–O11_Å": 0.98, "bonded": "C to 3 Mo (×3); O to 2 Mo (×3); C to 1 Mo (×2)"}}, "at_the_top": {"bonds_to_the_slab_Å": {"C1–Mo(s)": [2.09, 2.21, 2.32], "H2–Mo(s)": [2.11], "C3–Mo(s)": [2.43, 2.48, 2.51], "O4–Mo(s)": [2.14, 2.19], "C5–Mo(s)": [2.2, 2.31, 2.65], "C6–Mo(s)": [2.31], "C7–Mo(s)": [2.4], "O10–Mo(s)": [2.13, 2.22], "O11–Mo(s)": [2.08, 2.11, 2.29]}, "own_bonds_Å": {"C1–C3": 1.41, "C3–O4": 1.4, "C3–C5": 1.45, "C5–C6": 1.43, "C6–C7": 1.44, "C6–O10": 1.38, "H2–O11": 1.2}, "bader_charge_e": -3.43, "bader_charges_e": {"C1": -0.85, "C3": 0.38, "O4": -1.04, "C5": -0.47, "C6": 0.41, "C7": -0.22, "O10": -1.1, "O11": -1.13}, "work_function_eV": {"clean": 4.84, "with_it": 4.69}, "d_band_centre_of_the_bonded_atoms_when_clean_eV": -0.21, "largest_move_of_a_slab_atom_Å": 0.38, "wavenumbers_cm-1": "1405i 177 196 207 260 305 317 353 369 384 408 438 456 486 494 548 590 611 697 705 820 867 878 900 973 1107 1211 1293 1350 1385 1409 3017 3117", "structure_Å": "C1 0.00 0.00 1.47; H2 -0.44 1.39 1.79; C3 1.04 -0.85 1.88; O4 0.80 -2.23 1.79; C5 2.42 -0.43 1.77; C6 3.52 -1.29 2.06; C7 3.41 -2.68 2.37; H8 4.36 -3.20 2.57; H9 2.56 -3.02 2.97; O10 4.76 -0.77 1.74; O11 -0.86 2.44 1.39; Mo(s) -1.39 0.66 0.05; Mo(s) -0.46 -1.83 0.12; Mo(s) 1.57 0.70 0.09; Mo(s) 2.38 -2.19 0.26; Mo(s) 4.20 0.66 0.13; Mo(s) 5.22 -1.94 0.01; Mo(s) -2.25 3.28 0.05; Mo(s) 0.58 3.18 0.08"}}, "run_times": ["a search for a fragment's poses with the learned potential PET-MAD (74 atoms): 416 s on 16 vCPUs (AMD EPYC).", "a search for a step's saddles with the learned potential PET-MAD (75 atoms): 438 s on 16 vCPUs (AMD EPYC).", "rev-vdW-DF2 search for a saddle and its ends in our DFT code, with the learned potential PET-MAD choosing the steps, 2 runs (75 atoms): 953 to 1,067 s each on 16 vCPUs (Intel Xeon).", "rev-vdW-DF2 relaxation of a slab in our DFT code (64 atoms): 29 s on 16 vCPUs (AMD EPYC).", "rev-vdW-DF2 single point on a slab in our DFT code, with a search for lower electronic states, 3 runs (64 to 75 atoms): 19 to 522 s each on 16 vCPUs (AMD EPYC).", "r²SCAN+rVV10 single point on a slab in our DFT code, with a search for lower electronic states, 2 runs (64 to 75 atoms): 123 to 201 s each on 16 vCPUs (AMD EPYC, Intel Xeon).", "optB88-vdW single point on a slab in our DFT code, with a search for lower electronic states, 2 runs (64 to 75 atoms): 37 to 72 s each on 16 vCPUs (AMD EPYC, Intel Xeon).", "RPBE single point on a slab in our DFT code, with a search for lower electronic states, 2 runs (64 to 75 atoms): 32 to 50 s each on 16 vCPUs (AMD EPYC).", "searches for saddles and their ends with a learned potential, and not DFT (75 atoms): 5 s on one shared H100.", "rev-vdW-DF2 force constants of an adsorbate by finite differences in our DFT code, 2 runs (75 atoms): 2,220 to 2,847 s each on 16 vCPUs (Intel Xeon)."]}